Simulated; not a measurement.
{"formula": "La2PdAu3Zn4", "space_group": "P-4m2", "property": "relaxed structure and formation energy", "method": {"name": "r²SCAN", "program": "our DFT code", "known_error": "On alloys and other crystals with few anions or none in our tests, it missed measured formation enthalpies by 0.05 eV per atom and volumes by 1.5% on average. Its competing phases and elements may have used any of our builds. Put on one zero, their energies agreed within 0.13 meV per atom in nine of ten, but about one magnetic run in fifty ended in another state."}, "notes": ["The values with spin–orbit coupling rest on a further run, with no atom moved. All the others leave it out. In our tests on six compounds, our DFT code and VASP differed by 0.01 eV per atom on average in the coupling's effect on the formation energy.", "The hull is built from a list of measured and predicted phases of these elements, in the same method. Most of those were relaxed by a learned potential and then loosely by DFT, which in a few left the potential's cell as it was.", "In our tests the cohesive energies of 22 transition metals missed by 0.4 eV per atom on average, and a compound carries its elements' errors in proportion.", "The states at the Fermi level are averaged over about 0.1 eV.", "A label such as Au1 counts that element's sites, in the structure's order.", "The formation energy is relative to double hcp La, fcc Pd (ferromagnetic in r²SCAN, unlike the real metal; the moments lower that metal by about 10 meV per Pd atom), fcc Au and hcp Zn.", "Our list of phases has no other structure of this formula, so none was compared."], "values": {"formation_energy_eV_per_atom": -0.629, "energy_above_hull_meV_per_atom": 27, "cohesive_energy_eV_per_atom": 3.44, "band_gap_eV": 0.0, "states_at_fermi_level_per_eV_per_atom": 0.62, "unenhanced_sommerfeld_coefficient_mJ_per_K2_per_mol_of_atoms": 1.47, "density_g_per_cm3": 10.09, "volume_Å3_per_atom": 20.35, "magnetic_order": "none", "formation_energy_with_spin_orbit_eV_per_atom": -0.647, "band_gap_with_spin_orbit_eV": 0.0, "states_at_fermi_level_with_spin_orbit_per_eV_per_atom": 0.63, "dimensions_of_bonding": 3, "is_polar": false, "nearest_neighbours_Å": {"Au–Zn": 2.53, "Pd–Zn": 2.55, "La–Pd": 3.35}, "neighbours": {"La": "2 Pd at 3.35 Å, 6 Au (2 at 3.35 and 4 at 3.40 Å) and 8 Zn (4 at 3.40 and 4 at 3.43 Å)", "Pd": "4 Zn at 2.55 Å, 4 Au at 3.16 Å and 4 La at 3.35 Å", "Au1": "4 Zn at 2.55 Å, 4 Pd at 3.16 Å and 4 La at 3.35 Å", "Au2": "5 Zn (1 at 2.53 and 4 at 2.61 Å) and 4 La at 3.40 Å", "Zn1 and Zn2": "4 Au at 2.61 Å, 4 Zn at 3.16 Å and 4 La at 3.43 Å", "Zn3": "3 Au (1 at 2.53 and 2 at 2.55 Å), 2 Pd at 2.55 Å and 4 La at 3.40 Å"}, "lowest_mixture_of_other_formulas": [{"formula": "La3Au5Zn6", "space_group": "Immm", "share_of_atoms": 0.56, "formation_energy_eV_per_atom": -0.622, "structure_is_by_analogy": true}, {"formula": "La3Au4Zn2", "space_group": "C2/m", "share_of_atoms": 0.225, "formation_energy_eV_per_atom": -0.798, "structure_is_from": "OQMD"}, {"formula": "PdZn", "space_group": "P4/mmm", "share_of_atoms": 0.18, "formation_energy_eV_per_atom": -0.596, "structure_is_from": "the Materials Project"}, {"formula": "LaPd2Zn4", "space_group": "P4_2/mnm", "share_of_atoms": 0.035, "formation_energy_eV_per_atom": -0.586, "structure_is_from": "Alexandria"}], "energy_above_that_mixture_meV_per_atom": 27}, "structure": {"cell": {"a": 4.468, "c": 10.196}, "sites": [["La", "2g", 0, 0.5, 0.2451], ["Pd", "1a", 0, 0, 0], ["Au", "1b", 0.5, 0.5, 0], ["Au", "2g", 0, 0.5, 0.6315], ["Zn", "1c", 0.5, 0.5, 0.5], ["Zn", "1d", 0, 0, 0.5], ["Zn", "2g", 0, 0.5, 0.8793]], "relaxed_in": "r²SCAN", "before_relaxation": {"source": "a calculated one from the Alexandria database", "space_group": "P-4m2", "cell": {"a": 4.38, "c": 10.893}, "sites": [["La", "2g", 0, 0.5, 0.2439], ["Pd", "1a", 0, 0, 0], ["Au", "1b", 0.5, 0.5, 0], ["Au", "2g", 0, 0.5, 0.6387], ["Zn", "1c", 0.5, 0.5, 0.5], ["Zn", "1d", 0, 0, 0.5], ["Zn", "2g", 0, 0.5, 0.8747]]}}, "notes_on_the_results": {"notes": ["DFT reaches this structure both by itself and after a learned potential has taken the relaxation's first steps. No distortion of lower symmetry was looked for, except any that an order of spins or orbitals brings, so the crystal may be unstable against one.", "No lower state came from starting with parallel or opposed spins."]}, "run_times": {"relaxation_and_ground_state": ["The learned potential PET-MAD, first guess at the structure, which DFT may not use (10 atoms): 14 s on 4 vCPUs (AMD EPYC).", "Our DFT code, r²SCAN single point, 9 runs (10 atoms): from 12 s (192 k-points, light settings) to 37 s (192 k-points, spin-polarised, light settings) on 4 vCPUs (AMD EPYC), summing to 3.3 min.", "Our DFT code, r²SCAN single point, 4 runs (20 atoms, spin-polarised, light settings): from 20 s (98 k-points) to 39 s (96 k-points) on 16 vCPUs (AMD EPYC), summing to 1.9 min.", "Our DFT code, r²SCAN relaxation, 3 runs (10 atoms): from 16 s (196 k-points, 6 steps) to 18 s (192 k-points, 7 steps) on 16 vCPUs (AMD EPYC), summing to 50 s.", "Our DFT code, r²SCAN relaxation (10 atoms, 72 k-points, 4 steps): 17 s on 4 vCPUs (AMD EPYC).", "Our DFT code, r²SCAN single point with band energies (10 atoms, 256 k-points, bands at 115 k-points): 15 s on 16 vCPUs (AMD EPYC).", "Our DFT code, r²SCAN single point with density of states (10 atoms, 147 k-points, 1,176-point k-mesh for the density of states): 14 s on 16 vCPUs (AMD EPYC).", "Our DFT code, r²SCAN+SOC single point with density of states (10 atoms, 147 k-points, 1,176-point k-mesh for the density of states): 45 s on 16 vCPUs (AMD EPYC).", "Together these used 78 vCPU-minutes."]}}